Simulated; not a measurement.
{"material": "monolayer GeSe on Ga(010)", "family": "contacts to monolayer semiconductors", "design": {"channel": "GeSe", "contact": "Ga", "face": null}, "system": "monolayer GeSe on Ga(010)", "channel": "GeSe", "contact": "Ga", "contact_structure": "α-gallium", "contact_face": "(010)", "method": "One unstrained sheet on a slab of the contact, relaxed in r²SCAN+rVV10 by our DFT code, with 0.1 eV of Gaussian smearing, from a structure that the learned potential PET-MAD had chosen and relaxed. The Fermi level and the electrostatic potential are from r²SCAN+rVV10 single points in our DFT code. The work of separation is from r²SCAN+rVV10 single points on the whole and its two parts, in our DFT code. The free sheet's HSE06 band edges, from our DFT code, with corrections for spin–orbit coupling and the k-mesh from r²SCAN+rVV10 in VASP 6.6.1 (our patched build), are placed by the electrostatic potential at the sheet's innermost atoms. The values are the cells' weighted mean.", "check_against_measurements": {"summary": "Against published spectra of 18 monolayers on clean conductors (such as those of Bruix et al.), hole barriers were 0.20 eV off (root mean square, and 0.64 at worst), and the change from one channel to another 0.13 eV off, while three monolayer transistors' electron barriers (Xing et al. and Liu et al.) were 0.16 to 0.63 eV under the calculated ones. The change from one contact to another is much less sure: in those spectra it was 0.23 eV off, no better than predicting no change (0.20), and in devices, mostly of thicker flakes that were calculated as one sheet, it was 0.34 eV off against 0.42, a gain that rests on one laboratory's series, with only 5 of 14 large calculated changes measured at half their size or more. One more measured contact gave no result, as its relaxation didn't settle. A later comparison, with one spectrum each of MoSSe, WSSe, PtTe₂, phosphorene, arsenene and PbI₂ (such as that of Sakano et al.), was worse: their hole barriers were 0.38 eV off (0.73 for phosphorene), and a change of channel 0.41 eV, against 0.73 for predicting none. Beyond those, only the dichalcogenides of Mo and W, PtSe₂, InSe and GaSe were compared. The other properties, the metallic compounds and most of the other contacts weren't.", "properties": {"electron barrier": {"bar": "missed, with an error of 0.23 eV in a change of contact in spectra, against 0.20 for predicting no change, though it met the bar in devices and, over all the spectra, for a change of channel", "least_change_taken_as_resolved": "0.45 eV"}, "hole barrier": {"bar": "missed, with an error of 0.23 eV in a change of contact in spectra, against 0.20 for predicting no change, though it met the bar in devices and, over all the spectra, for a change of channel", "least_change_taken_as_resolved": "0.45 eV"}}, "failed": {"a barrier's change between two contacts, against spectra": "an error in a change of 0.23 eV, against a bar of 0.40 and 0.20 for predicting no change, though it beat that against devices"}}, "limits": "This is an ideal, clean and static contact to an undoped sheet, unlike a metal that is evaporated straight onto one. The free sheet's edges are moved rigidly, which leaves out the contact's screening of the gap and the mixing of their states. Barriers read from transistors can be far lower. Only pure Fe, Co and Ni have spin, and no charge density wave is looked for, though a contact's free top layer can relax into one. The sheet can shift one thin slab's work function by up to about 0.3 eV.", "caution": "Some of these results are doubtful; see the notes after them.", "definitions": "The electron barrier is the sheet's conduction edge less the Fermi level, and the hole barrier the Fermi level less its valence edge. The spacing is between the two facing planes of atoms. Each element of the sheet's lower face counts as a plane of its own, and the spacing is to the mean height of whichever lies lower. The work of separation parts the two without letting either relax.", "free_sheet": {"structure": "puckered", "lattice_A": [3.768, 4.628], "ionisation_energy_eV": 5.114, "electron_affinity_eV": 3.244}, "values": {"electron_barrier_eV": 0.971, "hole_barrier_eV": 0.899, "work_function_of_slab_underside_eV": 4.826, "vacuum_level_change_on_adding_sheet_eV": -0.379, "rigid_work_of_separation_J_per_m2": 1.131, "spacing_between_outer_planes_A": 2.395}, "cells": [{"contact_thickness": "6 planes", "contact_strains": [0.0274, -0.0107], "area_A2": 122.07, "weight": 0.5, "values": {"electron_barrier_eV": 0.967, "hole_barrier_eV": 0.903, "work_function_of_slab_underside_eV": 4.794, "vacuum_level_change_on_adding_sheet_eV": -0.358, "rigid_work_of_separation_J_per_m2": 1.113, "spacing_between_outer_planes_A": 2.4}, "largest_force_eV_per_A": 0.038, "structure_from_learned_potential": {"cell_A": [[-7.537, 4.628, 0.0], [-3.768, -13.884, 0.0], [0.0, 0.0, 28.788]], "symbols": ["Ge", "Ge", "Se", "Se", "Ge", "Ge", "Se", "Se", "Ge", "Ge", "Se", "Se", "Ge", "Ge", "Se", "Se", "Ge", "Ge", "Se", "Se", "Ge", "Ge", "Se", "Se", "Ge", "Ge", "Se", "Se", "Ga", "Ga", "Ga", "Ga", "Ga", "Ga", "Ga", "Ga", "Ga", "Ga", "Ga", "Ga", "Ga", "Ga", "Ga", "Ga", "Ga", "Ga", "Ga", "Ga", "Ga", "Ga", "Ga", "Ga", "Ga", "Ga", "Ga", "Ga", "Ga", "Ga", "Ga", "Ga", "Ga", "Ga", "Ga", "Ga", "Ga", "Ga", "Ga", "Ga", "Ga", "Ga", "Ga", "Ga", "Ga", "Ga", "Ga", "Ga", "Ga", "Ga", "Ga", "Ga", "Ga", "Ga", "Ga", "Ga", "Ga", "Ga", "Ga", "Ga", "Ga", "Ga", "Ga", "Ga", "Ga", "Ga", "Ga", "Ga", "Ga", "Ga", "Ga", "Ga"], "positions_A": [[-17.152, -18.207, 18.673], [-15.408, -16.064, 21.576], [-17.254, -17.857, 21.193], [-15.358, -15.403, 19.111], [-17.157, -13.703, 18.977], [-15.424, -11.413, 21.788], [-17.323, -13.046, 21.498], [-15.488, -11.116, 19.24], [-17.3, -9.424, 18.394], [-15.463, -6.778, 21.093], [-17.246, -8.429, 21.257], [-15.309, -6.096, 18.405], [-13.326, -18.25, 18.653], [-11.683, -15.961, 21.584], [-13.507, -17.678, 21.369], [-11.764, -15.422, 19.008], [-13.487, -13.5, 19.014], [-11.607, -11.443, 21.593], [-13.55, -13.152, 21.61], [-11.737, -11.241, 19.067], [-13.569, -9.712, 18.666], [-11.531, -6.866, 21.016], [-13.503, -8.423, 20.823], [-11.535, -6.055, 18.561], [-9.389, -8.799, 17.949], [-7.932, -7.008, 21.493], [-9.712, -8.57, 20.542], [-7.734, -6.072, 19.155], [0.167, -0.093, 16.119], [-2.596, -3.852, 16.367], [-5.117, -7.611, 16.397], [-3.795, 2.318, 15.946], [-6.128, -1.498, 16.171], [-8.877, -5.166, 16.166], [-6.5, 1.975, 16.47], [-8.902, -1.445, 15.939], [-3.997, -9.884, 15.739], [-2.502, -0.018, 16.161], [-5.282, -3.96, 16.385], [-7.87, -7.662, 16.209], [-10.038, -7.25, 14.71], [-1.193, -1.986, 14.793], [-3.864, -5.676, 14.79], [-6.421, -9.474, 14.736], [-4.929, 0.338, 14.7], [-7.446, -3.396, 14.781], [-9.026, -9.732, 14.672], [-7.563, 0.335, 14.647], [-2.613, -7.973, 14.614], [-5.153, -12.02, 14.728], [-3.839, -2.075, 14.777], [-6.512, -5.878, 14.779], [-5.652, 3.471, 12.346], [-8.165, -0.386, 12.346], [-3.14, -8.87, 12.346], [-1.884, 1.157, 12.346], [-4.396, -2.7, 12.346], [-6.909, -6.556, 12.346], [-4.597, 1.042, 12.346], [-7.109, -2.815, 12.346], [-9.621, -6.671, 12.346], [-0.829, -1.272, 12.346], [-3.341, -5.128, 12.346], [-5.853, -8.985, 12.346], [-8.165, -8.484, 10.907], [-6.909, 1.543, 10.907], [-9.421, -2.314, 10.907], [-4.396, -10.798, 10.907], [-3.14, -0.771, 10.907], [-5.652, -4.628, 10.907], [-7.109, -10.913, 10.907], [-5.853, -0.886, 10.907], [-8.365, -4.743, 10.907], [-10.877, -8.599, 10.907], [-2.085, -3.2, 10.907], [-4.597, -7.057, 10.907], [-3.768, 2.314, 8.491], [-6.28, -1.543, 8.491], [-8.793, -5.399, 8.491], [-7.537, 4.628, 8.491], [-2.512, -3.857, 8.491], [-5.024, -7.713, 8.491], [-2.713, -0.115, 8.491], [-5.225, -3.972, 8.491], [-7.737, -7.828, 8.491], [-6.481, 2.199, 8.491], [-8.993, -1.658, 8.491], [-3.969, -10.142, 8.491], [-6.28, -9.641, 7.0], [-5.024, 0.386, 7.0], [-7.537, -3.471, 7.0], [-10.049, -7.328, 7.0], [-1.256, -1.928, 7.0], [-3.768, -5.785, 7.0], [-5.225, -12.07, 7.0], [-3.969, -2.043, 7.0], [-6.481, -5.9, 7.0], [-8.993, -9.756, 7.0], [-7.737, 0.271, 7.0], [-2.713, -8.214, 7.0]]}, "structure_after_dft": {"cell_A": [[-7.537, 4.628, 0.0], [-3.768, -13.884, 0.0], [0.0, 0.0, 28.788]], "symbols": ["Ge", "Ge", "Se", "Se", "Ge", "Ge", "Se", "Se", "Ge", "Ge", "Se", "Se", "Ge", "Ge", "Se", "Se", "Ge", "Ge", "Se", "Se", "Ge", "Ge", "Se", "Se", "Ge", "Ge", "Se", "Se", "Ga", "Ga", "Ga", "Ga", "Ga", "Ga", "Ga", "Ga", "Ga", "Ga", "Ga", "Ga", "Ga", "Ga", "Ga", "Ga", "Ga", "Ga", "Ga", "Ga", "Ga", "Ga", "Ga", "Ga", "Ga", "Ga", "Ga", "Ga", "Ga", "Ga", "Ga", "Ga", "Ga", "Ga", "Ga", "Ga", "Ga", "Ga", "Ga", "Ga", "Ga", "Ga", "Ga", "Ga", "Ga", "Ga", "Ga", "Ga", "Ga", "Ga", "Ga", "Ga", "Ga", "Ga", "Ga", "Ga", "Ga", "Ga", "Ga", "Ga", "Ga", "Ga", "Ga", "Ga", "Ga", "Ga", "Ga", "Ga", "Ga", "Ga", "Ga", "Ga"], "positions_A": [[-17.23, -18.223, 18.618], [-15.452, -15.998, 21.484], [-17.288, -17.817, 21.116], [-15.374, -15.345, 19.032], [-17.177, -13.636, 18.922], [-15.425, -11.386, 21.727], [-17.362, -13.004, 21.445], [-15.458, -11.144, 19.171], [-17.245, -9.44, 18.258], [-15.504, -6.794, 21.099], [-17.253, -8.474, 21.284], [-15.344, -6.158, 18.439], [-13.386, -18.192, 18.633], [-11.718, -15.916, 21.478], [-13.543, -17.63, 21.332], [-11.777, -15.37, 18.88], [-13.505, -13.426, 18.987], [-11.627, -11.475, 21.587], [-13.562, -13.171, 21.636], [-11.736, -11.226, 19.041], [-13.562, -9.676, 18.656], [-11.555, -6.846, 20.992], [-13.532, -8.426, 20.835], [-11.565, -6.04, 18.541], [-9.375, -8.794, 17.941], [-7.935, -6.943, 21.431], [-9.735, -8.537, 20.536], [-7.781, -6.01, 19.086], [0.142, -0.072, 16.117], [-2.55, -3.85, 16.324], [-5.116, -7.662, 16.342], [-3.822, 2.277, 15.958], [-6.146, -1.564, 16.123], [-8.844, -5.256, 16.165], [-6.543, 2.036, 16.499], [-8.895, -1.544, 16.18], [-3.957, -9.935, 15.783], [-2.549, -0.012, 16.131], [-5.219, -3.936, 16.324], [-7.843, -7.712, 16.138], [-10.056, -7.307, 14.727], [-1.206, -1.982, 14.81], [-3.808, -5.746, 14.82], [-6.388, -9.566, 14.755], [-5.031, 0.329, 14.704], [-7.486, -3.424, 14.781], [-9.003, -9.767, 14.702], [-7.659, 0.285, 14.765], [-2.589, -7.988, 14.664], [-5.152, -12.03, 14.747], [-3.819, -2.024, 14.764], [-6.441, -5.853, 14.786], [-5.652, 3.471, 12.366], [-8.165, -0.386, 12.366], [-3.14, -8.87, 12.366], [-1.884, 1.157, 12.366], [-4.396, -2.7, 12.366], [-6.909, -6.556, 12.366], [-4.597, 1.042, 12.366], [-7.109, -2.815, 12.366], [-9.621, -6.671, 12.366], [-0.829, -1.272, 12.366], [-3.341, -5.128, 12.366], [-5.853, -8.985, 12.366], [-8.165, -8.484, 10.946], [-6.909, 1.543, 10.946], [-9.421, -2.314, 10.946], [-4.396, -10.798, 10.946], [-3.14, -0.771, 10.946], [-5.652, -4.628, 10.946], [-7.109, -10.913, 10.946], [-5.853, -0.886, 10.946], [-8.365, -4.743, 10.946], [-10.877, -8.599, 10.946], [-2.085, -3.2, 10.946], [-4.597, -7.057, 10.946], [-3.768, 2.314, 8.536], [-6.28, -1.543, 8.536], [-8.793, -5.399, 8.536], [-7.537, 4.628, 8.536], [-2.512, -3.857, 8.536], [-5.024, -7.713, 8.536], [-2.713, -0.115, 8.536], [-5.225, -3.972, 8.536], [-7.737, -7.828, 8.536], [-6.481, 2.199, 8.536], [-8.993, -1.658, 8.536], [-3.969, -10.142, 8.536], [-6.28, -9.641, 6.98], [-5.024, 0.386, 6.98], [-7.537, -3.471, 6.98], [-10.049, -7.328, 6.98], [-1.256, -1.928, 6.98], [-3.768, -5.785, 6.98], [-5.225, -12.07, 6.98], [-3.969, -2.043, 6.98], [-6.481, -5.9, 6.98], [-8.993, -9.756, 6.98], [-7.737, 0.271, 6.98], [-2.713, -8.214, 6.98]]}}, {"contact_thickness": "8 planes", "contact_strains": [0.0274, -0.0107], "area_A2": 122.07, "weight": 0.5, "values": {"electron_barrier_eV": 0.975, "hole_barrier_eV": 0.895, "work_function_of_slab_underside_eV": 4.859, "vacuum_level_change_on_adding_sheet_eV": -0.401, "rigid_work_of_separation_J_per_m2": 1.149, "spacing_between_outer_planes_A": 2.391}, "largest_force_eV_per_A": 0.02, "structure_from_learned_potential": {"cell_A": [[-7.537, 4.628, 0.0], [-3.768, -13.884, 0.0], [0.0, 0.0, 32.56]], "symbols": ["Ge", "Ge", "Se", "Se", "Ge", "Ge", "Se", "Se", "Ge", "Ge", "Se", "Se", "Ge", "Ge", "Se", "Se", "Ge", "Ge", "Se", "Se", "Ge", "Ge", "Se", "Se", "Ge", "Ge", "Se", "Se", "Ga", "Ga", "Ga", "Ga", "Ga", "Ga", "Ga", "Ga", "Ga", "Ga", "Ga", "Ga", "Ga", "Ga", "Ga", "Ga", "Ga", "Ga", "Ga", "Ga", "Ga", "Ga", "Ga", "Ga", "Ga", "Ga", "Ga", "Ga", "Ga", "Ga", "Ga", "Ga", "Ga", "Ga", "Ga", "Ga", "Ga", "Ga", "Ga", "Ga", "Ga", "Ga", "Ga", "Ga", "Ga", "Ga", "Ga", "Ga", "Ga", "Ga", "Ga", "Ga", "Ga", "Ga", "Ga", "Ga", "Ga", "Ga", "Ga", "Ga", "Ga", "Ga", "Ga", "Ga", "Ga", "Ga", "Ga", "Ga", "Ga", "Ga", "Ga", "Ga", "Ga", "Ga", "Ga", "Ga", "Ga", "Ga", "Ga", "Ga", "Ga", "Ga", "Ga", "Ga", "Ga", "Ga", "Ga", "Ga", "Ga", "Ga", "Ga", "Ga", "Ga", "Ga", "Ga", "Ga"], "positions_A": [[-14.417, -16.524, 21.731], [-12.965, -14.736, 25.281], [-14.747, -16.298, 24.326], [-12.769, -13.804, 22.942], [-14.584, -12.093, 22.432], [-12.948, -9.796, 25.343], [-14.77, -11.515, 25.149], [-13.034, -9.254, 22.756], [-14.755, -7.326, 22.779], [-12.872, -5.286, 25.367], [-14.815, -6.995, 25.38], [-13.002, -5.086, 22.839], [-10.884, -16.67, 22.453], [-9.135, -14.528, 25.35], [-10.981, -16.326, 24.973], [-9.084, -13.873, 22.884], [-10.887, -12.178, 22.748], [-9.149, -9.882, 25.56], [-11.052, -11.509, 25.267], [-9.217, -9.588, 23.012], [-11.024, -7.894, 22.146], [-9.196, -5.253, 24.872], [-10.978, -6.902, 25.031], [-9.034, -4.567, 22.186], [-7.298, -8.185, 22.438], [-5.262, -5.344, 24.795], [-7.233, -6.897, 24.596], [-5.262, -4.519, 22.337], [0.156, 0.025, 19.939], [-2.597, -3.642, 19.946], [-4.862, -7.818, 19.904], [-3.862, 2.301, 20.132], [-6.38, -1.456, 20.169], [-8.825, -5.409, 19.73], [-6.545, 2.194, 20.154], [-9.129, -1.511, 19.983], [-3.992, -10.379, 20.226], [-2.636, 0.059, 19.767], [-5.264, -3.75, 19.559], [-7.536, -7.745, 19.938], [-9.969, -7.384, 18.476], [-1.182, -1.861, 18.557], [-3.76, -5.718, 18.489], [-6.214, -9.707, 18.563], [-5.118, 0.479, 18.564], [-7.672, -3.325, 18.517], [-8.862, -9.794, 18.554], [-7.771, 0.282, 18.56], [-2.745, -8.2, 18.458], [-5.084, -12.044, 18.452], [-3.898, -1.831, 18.42], [-6.413, -5.871, 18.512], [-5.652, 3.471, 16.131], [-8.165, -0.386, 16.131], [-3.14, -8.87, 16.131], [-1.884, 1.157, 16.131], [-4.396, -2.7, 16.131], [-6.909, -6.556, 16.131], [-4.597, 1.042, 16.131], [-7.109, -2.815, 16.131], [-9.621, -6.671, 16.131], [-0.829, -1.272, 16.131], [-3.341, -5.128, 16.131], [-5.853, -8.985, 16.131], [-8.165, -8.484, 14.713], [-6.909, 1.543, 14.713], [-9.421, -2.314, 14.713], [-4.396, -10.798, 14.713], [-3.14, -0.771, 14.713], [-5.652, -4.628, 14.713], [-7.109, -10.913, 14.713], [-5.853, -0.886, 14.713], [-8.365, -4.743, 14.713], [-10.877, -8.599, 14.713], [-2.085, -3.2, 14.713], [-4.597, -7.057, 14.713], [-3.768, 2.314, 12.34], [-6.28, -1.543, 12.34], [-8.793, -5.399, 12.34], [-7.537, 4.628, 12.34], [-2.512, -3.857, 12.34], [-5.024, -7.713, 12.34], [-2.713, -0.115, 12.34], [-5.225, -3.972, 12.34], [-7.737, -7.828, 12.34], [-6.481, 2.199, 12.34], [-8.993, -1.658, 12.34], [-3.969, -10.142, 12.34], [-6.28, -9.641, 10.906], [-5.024, 0.386, 10.906], [-7.537, -3.471, 10.906], [-10.049, -7.328, 10.906], [-1.256, -1.928, 10.906], [-3.768, -5.785, 10.906], [-5.225, -12.07, 10.906], [-3.969, -2.043, 10.906], [-6.481, -5.9, 10.906], [-8.993, -9.756, 10.906], [-7.737, 0.271, 10.906], [-2.713, -8.214, 10.906], [-1.884, 1.157, 8.492], [-4.396, -2.7, 8.492], [-6.909, -6.556, 8.492], [-5.652, 3.471, 8.492], [-8.165, -0.386, 8.492], [-3.14, -8.87, 8.492], [-0.829, -1.272, 8.492], [-3.341, -5.128, 8.492], [-5.853, -8.985, 8.492], [-4.597, 1.042, 8.492], [-7.109, -2.815, 8.492], [-9.621, -6.671, 8.492], [-4.396, -10.798, 7.0], [-3.14, -0.771, 7.0], [-5.652, -4.628, 7.0], [-8.165, -8.484, 7.0], [-6.909, 1.543, 7.0], [-9.421, -2.314, 7.0], [-10.877, -8.599, 7.0], [-2.085, -3.2, 7.0], [-4.597, -7.057, 7.0], [-7.109, -10.913, 7.0], [-5.853, -0.886, 7.0], [-8.365, -4.743, 7.0]]}, "structure_after_dft": {"cell_A": [[-7.537, 4.628, 0.0], [-3.768, -13.884, 0.0], [0.0, 0.0, 32.56]], "symbols": ["Ge", "Ge", "Se", "Se", "Ge", "Ge", "Se", "Se", "Ge", "Ge", "Se", "Se", "Ge", "Ge", "Se", "Se", "Ge", "Ge", "Se", "Se", "Ge", "Ge", "Se", "Se", "Ge", "Ge", "Se", "Se", "Ga", "Ga", "Ga", "Ga", "Ga", "Ga", "Ga", "Ga", "Ga", "Ga", "Ga", "Ga", "Ga", "Ga", "Ga", "Ga", "Ga", "Ga", "Ga", "Ga", "Ga", "Ga", "Ga", "Ga", "Ga", "Ga", "Ga", "Ga", "Ga", "Ga", "Ga", "Ga", "Ga", "Ga", "Ga", "Ga", "Ga", "Ga", "Ga", "Ga", "Ga", "Ga", "Ga", "Ga", "Ga", "Ga", "Ga", "Ga", "Ga", "Ga", "Ga", "Ga", "Ga", "Ga", "Ga", "Ga", "Ga", "Ga", "Ga", "Ga", "Ga", "Ga", "Ga", "Ga", "Ga", "Ga", "Ga", "Ga", "Ga", "Ga", "Ga", "Ga", "Ga", "Ga", "Ga", "Ga", "Ga", "Ga", "Ga", "Ga", "Ga", "Ga", "Ga", "Ga", "Ga", "Ga", "Ga", "Ga", "Ga", "Ga", "Ga", "Ga", "Ga", "Ga", "Ga", "Ga"], "positions_A": [[-14.405, -16.516, 21.702], [-12.982, -14.675, 25.206], [-14.78, -16.26, 24.281], [-12.825, -13.742, 22.86], [-14.646, -12.031, 22.389], [-12.996, -9.758, 25.217], [-14.819, -11.468, 25.104], [-13.056, -9.205, 22.604], [-14.786, -7.241, 22.753], [-12.917, -5.324, 25.396], [-14.833, -7.032, 25.437], [-13.007, -5.073, 22.84], [-10.981, -16.671, 22.381], [-9.187, -14.46, 25.242], [-11.026, -16.283, 24.885], [-9.102, -13.818, 22.783], [-10.911, -12.122, 22.669], [-9.16, -9.88, 25.505], [-11.105, -11.481, 25.191], [-9.189, -9.645, 22.946], [-10.976, -7.903, 22.044], [-9.258, -5.268, 24.876], [-10.998, -6.94, 25.1], [-9.096, -4.632, 22.194], [-7.305, -8.175, 22.427], [-5.301, -5.316, 24.74], [-7.279, -6.892, 24.584], [-5.308, -4.487, 22.291], [0.144, -0.015, 19.9], [-2.564, -3.713, 19.948], [-4.882, -7.8, 19.895], [-3.815, 2.332, 20.104], [-6.368, -1.493, 20.112], [-8.86, -5.441, 19.728], [-6.476, 2.231, 20.082], [-9.096, -1.552, 19.907], [-4.043, -10.333, 20.304], [-2.614, 0.027, 19.897], [-5.218, -3.78, 19.575], [-7.569, -7.729, 19.913], [-10.061, -7.383, 18.48], [-1.209, -1.882, 18.564], [-3.77, -5.763, 18.504], [-6.222, -9.691, 18.582], [-5.066, 0.434, 18.585], [-7.646, -3.396, 18.532], [-8.845, -9.731, 18.525], [-7.705, 0.31, 18.563], [-2.731, -8.234, 18.48], [-5.138, -12.042, 18.515], [-3.864, -1.831, 18.457], [-6.412, -5.863, 18.529], [-5.652, 3.471, 16.153], [-8.165, -0.386, 16.153], [-3.14, -8.87, 16.153], [-1.884, 1.157, 16.153], [-4.396, -2.7, 16.153], [-6.909, -6.556, 16.153], [-4.597, 1.042, 16.153], [-7.109, -2.815, 16.153], [-9.621, -6.671, 16.153], [-0.829, -1.272, 16.153], [-3.341, -5.128, 16.153], [-5.853, -8.985, 16.153], [-8.165, -8.484, 14.751], [-6.909, 1.543, 14.751], [-9.421, -2.314, 14.751], [-4.396, -10.798, 14.751], [-3.14, -0.771, 14.751], [-5.652, -4.628, 14.751], [-7.109, -10.913, 14.751], [-5.853, -0.886, 14.751], [-8.365, -4.743, 14.751], [-10.877, -8.599, 14.751], [-2.085, -3.2, 14.751], [-4.597, -7.057, 14.751], [-3.768, 2.314, 12.366], [-6.28, -1.543, 12.366], [-8.793, -5.399, 12.366], [-7.537, 4.628, 12.366], [-2.512, -3.857, 12.366], [-5.024, -7.713, 12.366], [-2.713, -0.115, 12.366], [-5.225, -3.972, 12.366], [-7.737, -7.828, 12.366], [-6.481, 2.199, 12.366], [-8.993, -1.658, 12.366], [-3.969, -10.142, 12.366], [-6.28, -9.641, 10.94], [-5.024, 0.386, 10.94], [-7.537, -3.471, 10.94], [-10.049, -7.328, 10.94], [-1.256, -1.928, 10.94], [-3.768, -5.785, 10.94], [-5.225, -12.07, 10.94], [-3.969, -2.043, 10.94], [-6.481, -5.9, 10.94], [-8.993, -9.756, 10.94], [-7.737, 0.271, 10.94], [-2.713, -8.214, 10.94], [-1.884, 1.157, 8.532], [-4.396, -2.7, 8.532], [-6.909, -6.556, 8.532], [-5.652, 3.471, 8.532], [-8.165, -0.386, 8.532], [-3.14, -8.87, 8.532], [-0.829, -1.272, 8.532], [-3.341, -5.128, 8.532], [-5.853, -8.985, 8.532], [-4.597, 1.042, 8.532], [-7.109, -2.815, 8.532], [-9.621, -6.671, 8.532], [-4.396, -10.798, 6.965], [-3.14, -0.771, 6.965], [-5.652, -4.628, 6.965], [-8.165, -8.484, 6.965], [-6.909, 1.543, 6.965], [-9.421, -2.314, 6.965], [-10.877, -8.599, 6.965], [-2.085, -3.2, 6.965], [-4.597, -7.057, 6.965], [-7.109, -10.913, 6.965], [-5.853, -0.886, 6.965], [-8.365, -4.743, 6.965]]}}], "notes_on_the_results": {"notes": ["in the first cell, the contact's top atoms have rearranged, by up to 0.42 Å over the learned potential's relaxation and DFT's, while the slab's underside was held flat, so the barriers and the step in the vacuum level include any change that this makes in the contact", "in the first cell, the atoms of the sheet's two lowest planes lie from 1.77 to 3.00 Å over the contact's top plane, and the barriers are means over places that differ by up to 0.48 eV", "in the second cell, the contact's top atoms have rearranged, by up to 0.45 Å over the learned potential's relaxation and DFT's, while the slab's underside was held flat, so the barriers and the step in the vacuum level include any change that this makes in the contact", "in the second cell, the atoms of the sheet's two lowest planes lie from 1.76 to 3.00 Å over the contact's top plane, and the barriers are means over places that differ by up to 0.52 eV", "a bond in the sheet has changed by over 10%, so the barriers only say where the free sheet's edges would lie"]}, "run_times": ["starting structure from the learned potential PET-MAD, 2 runs (100 to 124 atoms): 84 to 121 s each on 16 vCPUs (AMD EPYC).", "r²SCAN+rVV10 relaxation in our DFT code, 2 runs (100 to 124 atoms): 272 to 744 s each on 60 vCPUs (AMD EPYC, Intel Xeon).", "r²SCAN+rVV10 single point in our DFT code, 2 runs (100 to 124 atoms): 153 to 202 s each on 60 vCPUs (Intel Xeon).", "r²SCAN+rVV10 single points on the whole and its two parts in our DFT code, 2 runs (100 to 124 atoms): 209 to 272 s each on 60 vCPUs (AMD EPYC)."]}